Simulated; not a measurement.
{"reaction": "TaI5 + H2 → TaHI4 + HI", "what": "Exchange of I in tantalum pentaiodide with H2, in the gas", "about": "Each species is calculated as one uncharged molecule in vacuum, in its lowest form found, whatever its form in a real solid, liquid or vapour. Molecules are chosen to fill series, and some have never been made.", "series": ["Exchange of X in TaX5 with H2, in the gas", "Exchange of I in TaI5 with a co-reactant, in the gas"], "method": {"program": "The DFT code, in Gaussian basis sets, with all electrons and scalar relativity (X2C).", "structures": "Shapes, conformers and spins were searched with the learned potential OrbMol-v2. The lowest few of each spin were then relaxed in PBE0-D3(BJ), which also gave the harmonic vibrations. That used x2c-TZVPPall on C and H, and the energies' basis on other atoms.", "energies": "Single points on those structures, each with a search for lower electronic states, in x2c-TZVPPall (quadruple zeta from K on) with added diffuse functions, and with no counterpoise correction. Open shells are unrestricted, and so is a singlet where that lowers it. Each species has the spin that is lowest in ωB97M-V, which is the main method. ωB97M(2) is a double hybrid.", "CCSD(T)": "On restricted Hartree–Fock orbitals, in x2c-TZVPPall, plus MP2's change on going to x2c-QZVPPall with added diffuse functions. Hf to Hg instead have cc-pwCVTZ-PP and cc-pwCVQZ-PP, with core potentials. The valence is correlated, with any shells just under it, and the rest is frozen. It isn't extrapolated to a complete basis.", "thermal_terms": "An ideal gas at 1 bar, of rigid rotors with PBE0-D3(BJ)'s unscaled harmonic vibrations. The entropy of modes under about 100 cm⁻¹ is damped by Grimme's formula. Only one conformer counts, so entropies and free energies of floppy molecules are rough. All the methods share these terms, and the spin–orbit shift.", "charges_and_bond_orders": "Intrinsic charges and spin populations come from the DFT code's own form of intrinsic atomic orbitals, and bond orders are Wiberg–Mayer indices in similar orbitals.", "spin_orbit_coupling": "Its shift is that of self-consistent two-component PBE0, in a triple-zeta basis with spin–orbit core potentials on heavy atoms. A light degenerate radical has its first-order lowering instead, and a free F, Cl or Br atom has its hydride's shift plus that lowering (an atom's from the DFT code's built-in PBE atom)."}, "check_against_measurements": "This reaction counts as unchecked, as the check had too few cases like it. On 30 measured exchange enthalpies (nearly all the mean, per ligand, of replacing all of a centre's halides, methyls or hydrides with HF or water), ωB97M-V is off by a mean of 5 kJ/mol (11%), and passes the marks that were set beforehand.", "check_of_the_search": "Of 139 random reactions that were searched again, with 2.5 times the effort and other random starts, 0 of 263 species and 2 of 32 saddles came out over 4 kJ/mol lower. The largest fall in a barrier was 41 kJ/mol (13%). The reaction enthalpies moved by a mean of 0.1 kJ/mol (0.04%). That leaves out 1 whose repeat hadn't ended.", "products_less_reactants": {"enthalpy_at_298_K_kJ_per_mol": {"ωB97M-V": 78.2, "PBE0-D3(BJ)": 90.4, "r²SCAN-D4": 92.0, "ωB97M(2)": 97.1, "CCSD(T)": 92.8}, "agreement": "The 5 values agree on its sign. They span 19 kJ/mol, or 24% of ωB97M-V's.", "its_parts_kJ_per_mol": {"ωB97M-V electronic energy": 74.0, "spin–orbit shift": 3.2, "PBE0-D3(BJ) zero-point energy": 6.1, "heating to 298 K": -5.1}, "PBE0-D3(BJ)_entropy_at_298_K_J_per_mol_K": 40, "ωB97M-V_Gibbs_energy_at_1_bar_kJ_per_mol": {"298 K": 66, "500 K": 58, "700 K": 49}, "D3(BJ)_dispersion's_part_of_PBE0's_value_kJ_per_mol": 12.7}, "barrier": {"path": "One step, in the reactant's spin, in which one molecule of the co-reactant binds to the centre, and passes a hydrogen to the leaving ligand's donor atom. No other mechanism was searched, and one may be faster.", "search": "It's the lowest found in 16 tries with the learned potential OrbMol-v2, refined in PBE0-D3(BJ). It was followed downhill to both sides in PBE0-D3(BJ) too.", "check_against_measurements": "This kind of step is unchecked, as the check had no such case. A check on 9 measured activation energies (of β-hydride elimination from alkyls of B, Al and Ga, and of the decay of SiH4, Si2H6 and GeH4) missed its marks, as only 5 gave a saddle in PBE0. With ωB97M-V added for such saddles, 9 of the same cases give one, and ωB97M-V is off by a mean of 10 kJ/mol (6.3%), and most on Si2H6, whose saddle lies under its products. Its changes between like molecules are 83% off, and too few are clear for a verdict.", "from_the_separate_reactants_to_the_saddle_without_tunnelling": {"enthalpy_at_298_K_kJ_per_mol": {"ωB97M-V": 86.5, "PBE0-D3(BJ)": 78.7, "r²SCAN-D4": 82.2, "ωB97M(2)": 95.4, "CCSD(T)": 92.5}, "agreement": "The 5 values agree on its sign. They span 17 kJ/mol, or 19% of ωB97M-V's.", "its_parts_kJ_per_mol": {"ωB97M-V electronic energy": 84.3, "spin–orbit shift": 3.0, "PBE0-D3(BJ) zero-point energy": 7.9, "heating to 298 K": -8.7}, "PBE0-D3(BJ)_entropy_at_298_K_J_per_mol_K": -120, "ωB97M-V_Gibbs_energy_at_1_bar_kJ_per_mol": {"298 K": 122, "500 K": 148, "700 K": 174}, "D3(BJ)_dispersion's_part_of_PBE0's_value_kJ_per_mol": -6.1}, "saddle_in_PBE0-D3(BJ)": {"imaginary_wavenumber_cm⁻¹": 58, "breaking": [{"bond": "H–H", "length_Å": 1.255, "order": 0.17}, {"bond": "Ta–I", "length_Å": 3.6, "order": 0.2}], "forming": [{"bond": "I–H", "length_Å": 1.717, "order": 0.73}, {"bond": "Ta–H", "length_Å": 1.768, "order": 0.62}], "moving_hydrogen's_intrinsic_charge_e": 0.06, "centre's_intrinsic_charge_e": 0.75, "atoms_Å": "Ta 0.000 0.000 0.000; I 1.162 2.297 0.650; I 2.043 -1.529 0.550; I -1.866 -1.854 0.360; I -0.101 0.257 -2.610; I -2.886 2.128 -0.320; H -0.965 0.610 1.350; H -1.829 1.283 0.736"}}, "rates": {"method": "Transition-state theory for this one path, with no tunnelling or recrossing, for a free precursor molecule in 100 Pa of the co-reactant. It's capped where the step or its reverse would outrun the collisions of hard spheres 5 Å across. It's the forward rate alone, in the high-pressure limit, so a small molecule at a reactor's pressure can be far slower, and a surface far faster. The rates aren't checked against measurements, and an error of 10 kJ/mol changes one 8-fold at 300 °C. The methods share their entropies, whose error can be tenfold too, and isn't in the spread.", "200 °C": {"log10_of_the_rate_per_s": {"ωB97M-V": -5.9, "PBE0-D3(BJ)": -5.1, "r²SCAN-D4": -5.5, "ωB97M(2)": -6.9, "CCSD(T)": -6.6}, "spread_across_methods_in_powers_of_ten": 1.8, "in_ωB97M-V": {"set_by": "the saddle", "ΔH_kJ_per_mol": 84, "log10_of_the_prefactor_of_exp(−ΔH/RT)_per_s": 3.3}}, "300 °C": {"log10_of_the_rate_per_s": {"ωB97M-V": -4.3, "PBE0-D3(BJ)": -3.6, "r²SCAN-D4": -3.9, "ωB97M(2)": -5.1, "CCSD(T)": -4.8}, "spread_across_methods_in_powers_of_ten": 1.5, "in_ωB97M-V": {"set_by": "the saddle", "ΔH_kJ_per_mol": 83, "log10_of_the_prefactor_of_exp(−ΔH/RT)_per_s": 3.3}}, "400 °C": {"log10_of_the_rate_per_s": {"ωB97M-V": -3.1, "PBE0-D3(BJ)": -2.5, "r²SCAN-D4": -2.8, "ωB97M(2)": -3.8, "CCSD(T)": -3.6}, "spread_across_methods_in_powers_of_ten": 1.3, "in_ωB97M-V": {"set_by": "the saddle", "ΔH_kJ_per_mol": 83, "log10_of_the_prefactor_of_exp(−ΔH/RT)_per_s": 3.3}}}, "species": [{"species": "TaI5", "name": "tantalum pentaiodide", "formula": "I5Ta", "spin": "singlet", "starts_relaxed": {"by the learned potential": 16, "by DFT, until clearly higher": 3}, "in_PBE0-D3(BJ)": {"bonds_to_the_centre": [{"ligand": "I", "count": 2, "distances_Å": {"Ta–I": 2.693}, "bond_order": 1.03, "relaxed_force_constant_N_per_m": 134, "ligand's_intrinsic_charge_e": -0.2}, {"ligand": "I", "count": 3, "distances_Å": {"Ta–I": 2.639}, "bond_order": 1.14, "relaxed_force_constant_N_per_m": 139, "ligand's_intrinsic_charge_e": -0.13}], "angles_degrees": {"I–Ta–I": [90, 120, 180]}, "centre's_charge_e": {"intrinsic": 0.79, "Bader": 1.96}, "dipole_moment_D": 0.0, "highest_filled_level_eV": -7.27, "orbital_gap_eV": 3.41, "zero_point_energy_kJ_per_mol": 8.3, "entropy_at_298_K_J_per_mol_K": 478, "strongest_harmonic_infrared_bands_[cm⁻¹,km/mol]": [[197, 86], [215, 80]], "atoms_Å": "Ta 0.000 0.000 0.000; I 1.691 2.094 -0.089; I 1.513 -1.142 1.836; I -1.691 -2.094 0.089; I 0.448 -0.469 -2.559; I -1.960 1.614 0.723"}}, {"species": "H2", "name": "hydrogen", "formula": "H2", "smiles": "[H][H]", "spin": "singlet"}, {"species": "TaHI4", "name": "hydridotetraiodotantalum", "formula": "HI4Ta", "spin": "singlet", "starts_relaxed": {"by the learned potential": 16, "by DFT, until clearly higher": 4}, "in_PBE0-D3(BJ)": {"bonds_to_the_centre": [{"ligand": "H", "count": 1, "distances_Å": {"Ta–H": 1.715}, "bond_order": 0.82, "relaxed_force_constant_N_per_m": 229, "ligand's_intrinsic_charge_e": -0.15}, {"ligand": "I", "count": 2, "distances_Å": {"Ta–I": 2.621}, "bond_order": 1.16, "relaxed_force_constant_N_per_m": 175, "ligand's_intrinsic_charge_e": -0.14}, {"ligand": "I", "count": 2, "distances_Å": {"Ta–I": 2.651}, "bond_order": 1.09, "relaxed_force_constant_N_per_m": 166, "ligand's_intrinsic_charge_e": -0.17}], "angles_degrees": {"H–Ta–I": [75, 122], "I–Ta–I": [98, 117, 149]}, "centre's_charge_e": {"intrinsic": 0.77, "Bader": 1.95}, "dipole_moment_D": 0.74, "highest_filled_level_eV": -7.25, "orbital_gap_eV": 3.78, "zero_point_energy_kJ_per_mol": 26.8, "entropy_at_298_K_J_per_mol_K": 443, "strongest_harmonic_infrared_bands_[cm⁻¹,km/mol]": [[205, 45], [214, 70], [536, 14], [871, 30], [1992, 58]], "atoms_Å": "Ta 0.000 0.000 0.000; H 0.162 1.479 -0.853; I 1.676 -0.678 1.898; I -1.933 -1.688 -0.534; I 1.554 -0.549 -2.077; I -1.420 1.766 1.377"}}, {"species": "HI", "name": "hydrogen iodide", "formula": "HI", "smiles": "I", "spin": "singlet"}], "run_times": ["search over shapes, conformers and spins, with the learned potential OrbMol-v2, 4 runs (2 to 6 atoms): 10 to 21 s each on 4 vCPUs (AMD EPYC).", "PBE0-D3(BJ) relaxations and vibrations, in the DFT code, 2 runs (6 atoms): 948 to 1,036 s each on 8 vCPUs (AMD EPYC).", "single points in four functionals, with PBE0's charges and bond orders, in the DFT code, 3 runs (6 to 8 atoms): 112 to 277 s each on 8 vCPUs (AMD EPYC).", "PBE0-D3(BJ) relaxations and vibrations, in the DFT code, 2 runs (2 atoms): 3 to 9 s each on 4 vCPUs (AMD EPYC).", "single points in four functionals, with PBE0's charges and bond orders, in the DFT code, 2 runs (2 atoms): 8 to 10 s each on 4 vCPUs (AMD EPYC).", "PBE0 single points without and with spin–orbit coupling, in the DFT code, 3 runs (6 to 8 atoms): 11 to 21 s each on 8 vCPUs (AMD EPYC).", "CCSD(T) in a triple-zeta basis, and MP2 in a quadruple-zeta one, in the DFT code, 2 runs (6 to 8 atoms): 30 to 33 s each on one H200.", "PBE0 single points without and with spin–orbit coupling, in the DFT code, 2 runs (2 atoms): 3 s each on 4 vCPUs (AMD EPYC).", "CCSD(T) in a triple-zeta basis, and MP2 in a quadruple-zeta one, in the DFT code, 2 runs (2 atoms): 3 s each on 4 vCPUs (AMD EPYC).", "CCSD(T) in a triple-zeta basis, and MP2 in a quadruple-zeta one, in the DFT code (6 atoms): 201 s on 16 vCPUs (AMD EPYC).", "search for the saddle point, with the learned potential OrbMol-v2 (8 atoms): 69 s on 4 vCPUs (AMD EPYC).", "PBE0-D3(BJ) saddle search and vibrations, in the DFT code (8 atoms): 1,452 s on 8 vCPUs (AMD EPYC)."]}